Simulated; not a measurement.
{"formula": "Ca4Ru2O9", "space_group": "P2_1/c", "property": "infrared spectrum", "method": {"name": "r²SCAN, from the harmonic vibrations at Γ and the Born charges, with those charges from Berry phases, and with the electronic permittivity in HSE06", "program": "dft", "known_error": "In our tests of r²SCAN on 200 measured infrared and Raman lines of 41 crystals, half of the frequencies were within 1.6% and nine in ten within 7%, soft ones worst, but no intensity was compared with a measurement; none of those tests was on a magnet."}, "notes": ["In our tests HSE06's electronic permittivity was 5% below the measured one in MnO, and 7 to 25% below PBEsol+U's in four oxides.", "By symmetry, the optical modes are 42Ag + 42Bg, seen in Raman spectra alone; and 47Au + 46Bu, seen in infrared spectra alone.", "Only a few kinds of bond are examined in naming a mode's motion, so it may also stretch others.", "The lines are at their harmonic, transverse frequencies. Stability away from Γ wasn't calculated. Intensities are areas, averaged over directions and for a mole of the formula as it's written. A relative one has the largest as 100, and is null where symmetry forbids the line. Brackets give the direction of the field that is absorbed. Only the main shares of the kinetic energy are given.", "The remaining notes are on the crystal's structure and ground state.", "r²SCAN can choose the wrong magnetic order, or give one to a crystal that really has none."], "caution": "The crystal's structure or ground state is in some doubt; see the notes after the results.", "structure": {"cell": {"a": 13.525, "b": 5.683, "c": 9.541, "beta": 90.92}, "sites": [["Ca", "2a", 0, 0, 0], ["Ca", "2b", 0.5, 0, 0], ["Ca", "4e", 0.0799, 0.0596, 0.332], ["Ca", "4e", 0.2553, 0.5631, 0.512], ["Ca", "4e", 0.4085, 0.059, 0.6641], ["Ru", "4e", 0.1689, 0.5033, 0.1734], ["Ru", "4e", 0.3299, 0.0064, 0.3395], ["O", "4e", 0.0588, 0.1767, 0.6091], ["O", "4e", 0.0938, 0.717, 0.6499], ["O", "4e", 0.1291, 0.0395, 0.8594], ["O", "4e", 0.2151, 0.535, 0.9709], ["O", "4e", 0.2503, 0.2043, 0.2009], ["O", "4e", 0.2847, 0.7062, 0.2363], ["O", "4e", 0.3679, 0.2175, 0.9349], ["O", "4e", 0.4049, 0.6815, 0.966], ["O", "4e", 0.4403, 0.0367, 0.2191]], "relaxed_in": "r²SCAN", "starting_structure": "a guess, made by putting other elements into another crystal's structure, and relaxing or resizing it with learned potentials"}, "values": {"infrared_active_lines": 93, "strongest_line_cm-1": 555, "its_intensity_km_per_mol": 2213, "total_intensity_km_per_mol": 18550, "highest_polar_longitudinal_frequency_cm-1": 775, "lines": [{"frequency_cm-1": 84, "symmetry": "Ag", "relative_intensity": null, "raman_active": true, "kinetic_energy": "Ru 47%, Ca 27%, O 26%"}, {"frequency_cm-1": 90, "symmetry": "Au (∥ b)", "relative_intensity": 0, "raman_active": false, "kinetic_energy": "Ca 40%, O 33%, Ru 27%"}, {"frequency_cm-1": 90, "symmetry": "Bg", "relative_intensity": null, "raman_active": true, "kinetic_energy": "Ru 49%, O 27%, Ca 24%"}, {"frequency_cm-1": 91, "symmetry": "Bu (⊥ b)", "relative_intensity": 0, "raman_active": false, "kinetic_energy": "Ca 58%, O 25%, Ru 16%"}, {"frequency_cm-1": 97, "symmetry": "Au (∥ b)", "relative_intensity": 0, "raman_active": false, "kinetic_energy": "Ca 41%, O 35%, Ru 23%"}, {"frequency_cm-1": 100, "symmetry": "Au (∥ b)", "relative_intensity": 0, "raman_active": false, "kinetic_energy": "Ca 53%, O 30%, Ru 17%"}, {"frequency_cm-1": 103, "symmetry": "Bg", "relative_intensity": null, "raman_active": true, "kinetic_energy": "Ca 38%, Ru 35%, O 27%"}, {"frequency_cm-1": 109, "symmetry": "Bu (⊥ b)", "relative_intensity": 2, "raman_active": false, "kinetic_energy": "O 43%, Ca 36%, Ru 21%"}, {"frequency_cm-1": 116, "symmetry": "Bg", "relative_intensity": null, "raman_active": true, "kinetic_energy": "O 36%, Ca 34%, Ru 30%"}, {"frequency_cm-1": 119, "symmetry": "Bu (⊥ b)", "relative_intensity": 6, "raman_active": false, "kinetic_energy": "O 48%, Ca 32%, Ru 20%"}, {"frequency_cm-1": 123, "symmetry": "Au (∥ b)", "relative_intensity": 0, "raman_active": false, "kinetic_energy": "Ca 52%, O 36%"}, {"frequency_cm-1": 124, "symmetry": "Ag", "relative_intensity": null, "raman_active": true, "kinetic_energy": "O 41%, Ru 32%, Ca 27%"}, {"frequency_cm-1": 125, "symmetry": "Ag", "relative_intensity": null, "raman_active": true, "kinetic_energy": "Ca 40%, O 33%, Ru 27%"}, {"frequency_cm-1": 130, "symmetry": "Ag", "relative_intensity": null, "raman_active": true, "kinetic_energy": "Ru 45%, Ca 31%, O 24%"}, {"frequency_cm-1": 132, "symmetry": "Au (∥ b)", "relative_intensity": 0, "raman_active": false, "kinetic_energy": "Ca 65%, Ru 21%"}, {"frequency_cm-1": 133, "symmetry": "Bu (⊥ b)", "relative_intensity": 0, "raman_active": false, "kinetic_energy": "Ca 51%, O 33%, Ru 16%"}, {"frequency_cm-1": 136, "symmetry": "Au (∥ b)", "relative_intensity": 0, "raman_active": false, "kinetic_energy": "Ca 58%, O 22%, Ru 21%"}, {"frequency_cm-1": 141, "symmetry": "Bg", "relative_intensity": null, "raman_active": true, "kinetic_energy": "Ca 49%, Ru 31%, O 19%"}, {"frequency_cm-1": 143, "symmetry": "Bu (⊥ b)", "relative_intensity": 0, "raman_active": false, "kinetic_energy": "Ca 35%, Ru 32%, O 32%"}, {"frequency_cm-1": 143, "symmetry": "Bg", "relative_intensity": null, "raman_active": true, "kinetic_energy": "Ca 65%, Ru 20%, O 16%"}, {"frequency_cm-1": 143, "symmetry": "Ag", "relative_intensity": null, "raman_active": true, "kinetic_energy": "Ca 57%, O 33%"}, {"frequency_cm-1": 149, "symmetry": "Ag", "relative_intensity": null, "raman_active": true, "kinetic_energy": "Ru 38%, Ca 36%, O 26%"}, {"frequency_cm-1": 150, "symmetry": "Bg", "relative_intensity": null, "raman_active": true, "kinetic_energy": "Ca 50%, O 29%, Ru 21%"}, {"frequency_cm-1": 150, "symmetry": "Au (∥ b)", "relative_intensity": 1, "raman_active": false, "kinetic_energy": "Ca 79%"}, {"frequency_cm-1": 151, "symmetry": "Bu (⊥ b)", "relative_intensity": 1, "raman_active": false, "kinetic_energy": "Ca 75%"}, {"frequency_cm-1": 154, "symmetry": "Bu (⊥ b)", "relative_intensity": 0, "raman_active": false, "kinetic_energy": "Ca 62%, Ru 24%"}, {"frequency_cm-1": 160, "symmetry": "Ag", "relative_intensity": null, "raman_active": true, "kinetic_energy": "Ca 59%, O 37%"}, {"frequency_cm-1": 162, "symmetry": "Au (∥ b)", "relative_intensity": 0, "raman_active": false, "kinetic_energy": "Ru 38%, O 33%, Ca 30%"}, {"frequency_cm-1": 163, "symmetry": "Ag", "relative_intensity": null, "raman_active": true, "kinetic_energy": "Ca 61%, Ru 21%, O 18%"}, {"frequency_cm-1": 168, "symmetry": "Bg", "relative_intensity": null, "raman_active": true, "kinetic_energy": "Ca 50%, O 43%"}, {"frequency_cm-1": 170, "symmetry": "Ag", "relative_intensity": null, "raman_active": true, "kinetic_energy": "Ca 61%, O 27%"}, {"frequency_cm-1": 171, "symmetry": "Bu (⊥ b)", "relative_intensity": 1, "raman_active": false, "kinetic_energy": "Ca 80%, O 17%"}, {"frequency_cm-1": 172, "symmetry": "Au (∥ b)", "relative_intensity": 0, "raman_active": false, "kinetic_energy": "Ca 69%, Ru 16%"}, {"frequency_cm-1": 174, "symmetry": "Bu (⊥ b)", "relative_intensity": 11, "raman_active": false, "kinetic_energy": "Ca 61%, O 30%"}, {"frequency_cm-1": 177, "symmetry": "Au (∥ b)", "relative_intensity": 0, "raman_active": false, "kinetic_energy": "Ca 49%, Ru 27%, O 24%"}, {"frequency_cm-1": 178, "symmetry": "Bg", "relative_intensity": null, "raman_active": true, "kinetic_energy": "O 44%, Ca 41%, Ru 15%"}, {"frequency_cm-1": 180, "symmetry": "Ag", "relative_intensity": null, "raman_active": true, "kinetic_energy": "Ca 72%, O 21%"}, {"frequency_cm-1": 188, "symmetry": "Bu (⊥ b)", "relative_intensity": 11, "raman_active": false, "kinetic_energy": "Ca 60%, O 25%"}, {"frequency_cm-1": 191, "symmetry": "Au (∥ b)", "relative_intensity": 0, "raman_active": false, "kinetic_energy": "O 54%, Ca 31%"}, {"frequency_cm-1": 194, "symmetry": "Bu (⊥ b)", "relative_intensity": 5, "raman_active": false, "kinetic_energy": "Ca 46%, O 37%, Ru 17%"}, {"frequency_cm-1": 195, "symmetry": "Bg", "relative_intensity": null, "raman_active": true, "kinetic_energy": "O 46%, Ca 44%"}, {"frequency_cm-1": 201, "symmetry": "Bg", "relative_intensity": null, "raman_active": true, "kinetic_energy": "Ca 61%, Ru 22%, O 17%"}, {"frequency_cm-1": 201, "symmetry": "Ag", "relative_intensity": null, "raman_active": true, "kinetic_energy": "Ca 59%, O 33%"}, {"frequency_cm-1": 206, "symmetry": "Bu (⊥ b)", "relative_intensity": 11, "raman_active": false, "kinetic_energy": "Ca 63%, O 21%, Ru 16%"}, {"frequency_cm-1": 206, "symmetry": "Bg", "relative_intensity": null, "raman_active": true, "kinetic_energy": "Ca 49%, O 40%"}, {"frequency_cm-1": 209, "symmetry": "Bu (⊥ b)", "relative_intensity": 4, "raman_active": false, "kinetic_energy": "Ca 56%, O 27%, Ru 17%"}, {"frequency_cm-1": 211, "symmetry": "Au (∥ b)", "relative_intensity": 5, "raman_active": false, "kinetic_energy": "Ca 56%, O 30%"}, {"frequency_cm-1": 211, "symmetry": "Ag", "relative_intensity": null, "raman_active": true, "kinetic_energy": "Ca 54%, O 30%, Ru 17%"}, {"frequency_cm-1": 213, "symmetry": "Bg", "relative_intensity": null, "raman_active": true, "kinetic_energy": "Ca 43%, O 41%, Ru 16%"}, {"frequency_cm-1": 214, "symmetry": "Au (∥ b)", "relative_intensity": 0, "raman_active": false, "kinetic_energy": "O 36%, Ca 35%, Ru 29%"}, {"frequency_cm-1": 218, "symmetry": "Ag", "relative_intensity": null, "raman_active": true, "kinetic_energy": "Ca 61%, Ru 27%"}, {"frequency_cm-1": 221, "symmetry": "Bg", "relative_intensity": null, "raman_active": true, "kinetic_energy": "O 41%, Ca 34%, Ru 24%"}, {"frequency_cm-1": 224, "symmetry": "Au (∥ b)", "relative_intensity": 1, "raman_active": false, "kinetic_energy": "O 64%, Ca 28%"}, {"frequency_cm-1": 224, "symmetry": "Ag", "relative_intensity": null, "raman_active": true, "kinetic_energy": "O 50%, Ru 31%, Ca 19%"}, {"frequency_cm-1": 226, "symmetry": "Bg", "relative_intensity": null, "raman_active": true, "kinetic_energy": "O 35%, Ca 34%, Ru 31%"}, {"frequency_cm-1": 226, "symmetry": "Au (∥ b)", "relative_intensity": 2, "raman_active": false, "kinetic_energy": "O 55%, Ca 40%"}, {"frequency_cm-1": 227, "symmetry": "Bu (⊥ b)", "relative_intensity": 1, "raman_active": false, "kinetic_energy": "Ca 55%, O 38%"}, {"frequency_cm-1": 231, "symmetry": "Au (∥ b)", "relative_intensity": 5, "raman_active": false, "kinetic_energy": "Ca 74%, Ru 16%"}, {"frequency_cm-1": 236, "symmetry": "Bu (⊥ b)", "relative_intensity": 1, "raman_active": false, "kinetic_energy": "O 67%, Ca 26%"}, {"frequency_cm-1": 239, "symmetry": "Au (∥ b)", "relative_intensity": 2, "raman_active": false, "kinetic_energy": "Ca 48%, O 37%, Ru 15%"}, {"frequency_cm-1": 242, "symmetry": "Bg", "relative_intensity": null, "raman_active": true, "kinetic_energy": "Ca 52%, Ru 29%, O 19%"}, {"frequency_cm-1": 247, "symmetry": "Au (∥ b)", "relative_intensity": 5, "raman_active": false, "kinetic_energy": "Ca 57%, O 39%"}, {"frequency_cm-1": 248, "symmetry": "Bg", "relative_intensity": null, "raman_active": true, "kinetic_energy": "Ca 57%, O 36%"}, {"frequency_cm-1": 250, "symmetry": "Ag", "relative_intensity": null, "raman_active": true, "kinetic_energy": "Ca 66%, O 31%"}, {"frequency_cm-1": 251, "symmetry": "Bg", "relative_intensity": null, "raman_active": true, "kinetic_energy": "O 59%, Ca 29%"}, {"frequency_cm-1": 254, "symmetry": "Bu (⊥ b)", "relative_intensity": 7, "raman_active": false, "kinetic_energy": "O 61%, Ca 29%"}, {"frequency_cm-1": 255, "symmetry": "Ag", "relative_intensity": null, "raman_active": true, "kinetic_energy": "O 68%, Ru 17%"}, {"frequency_cm-1": 258, "symmetry": "Bg", "relative_intensity": null, "raman_active": true, "kinetic_energy": "O 39%, Ca 37%, Ru 25%"}, {"frequency_cm-1": 260, "symmetry": "Au (∥ b)", "relative_intensity": 2, "raman_active": false, "kinetic_energy": "Ca 67%, O 19%"}, {"frequency_cm-1": 261, "symmetry": "Ag", "relative_intensity": null, "raman_active": true, "kinetic_energy": "O 57%, Ca 26%, Ru 17%"}, {"frequency_cm-1": 267, "symmetry": "Ag", "relative_intensity": null, "raman_active": true, "kinetic_energy": "O 39%, Ca 33%, Ru 27%"}, {"frequency_cm-1": 270, "symmetry": "Bu (⊥ b)", "relative_intensity": 14, "raman_active": false, "kinetic_energy": "Ca 61%, O 31%"}, {"frequency_cm-1": 275, "symmetry": "Au (∥ b)", "relative_intensity": 0, "raman_active": false, "kinetic_energy": "Ca 50%, O 45%"}, {"frequency_cm-1": 277, "symmetry": "Au (∥ b)", "relative_intensity": 4, "raman_active": false, "kinetic_energy": "O 61%, Ca 31%"}, {"frequency_cm-1": 277, "symmetry": "Bu (⊥ b)", "relative_intensity": 36, "raman_active": false, "kinetic_energy": "Ca 60%, O 25%, Ru 15%"}, {"frequency_cm-1": 283, "symmetry": "Ag", "relative_intensity": null, "raman_active": true, "kinetic_energy": "O 66%, Ca 18%, Ru 16%"}, {"frequency_cm-1": 283, "symmetry": "Bu (⊥ b)", "relative_intensity": 15, "raman_active": false, "kinetic_energy": "Ca 49%, O 37%"}, {"frequency_cm-1": 284, "symmetry": "Bu (⊥ b)", "relative_intensity": 20, "raman_active": false, "kinetic_energy": "Ca 49%, O 36%, Ru 15%"}, {"frequency_cm-1": 295, "symmetry": "Bg", "relative_intensity": null, "raman_active": true, "kinetic_energy": "O 70%, Ca 26%"}, {"frequency_cm-1": 295, "symmetry": "Bu (⊥ b)", "relative_intensity": 2, "raman_active": false, "kinetic_energy": "Ca 53%, O 38%"}, {"frequency_cm-1": 297, "symmetry": "Au (∥ b)", "relative_intensity": 0, "raman_active": false, "kinetic_energy": "O 52%, Ca 36%"}, {"frequency_cm-1": 298, "symmetry": "Au (∥ b)", "relative_intensity": 2, "raman_active": false, "kinetic_energy": "Ca 44%, O 37%, Ru 18%"}, {"frequency_cm-1": 299, "symmetry": "Bg", "relative_intensity": null, "raman_active": true, "kinetic_energy": "O 54%, Ru 33%"}, {"frequency_cm-1": 301, "symmetry": "Ag", "relative_intensity": null, "raman_active": true, "kinetic_energy": "O 84%"}, {"frequency_cm-1": 302, "symmetry": "Bu (⊥ b)", "relative_intensity": 4, "raman_active": false, "kinetic_energy": "Ca 52%, O 30%, Ru 18%"}, {"frequency_cm-1": 305, "symmetry": "Au (∥ b)", "relative_intensity": 15, "raman_active": false, "kinetic_energy": "Ca 76%, O 19%"}, {"frequency_cm-1": 308, "symmetry": "Bu (⊥ b)", "relative_intensity": 0, "raman_active": false, "kinetic_energy": "Ca 51%, O 38%"}, {"frequency_cm-1": 312, "symmetry": "Bg", "relative_intensity": null, "raman_active": true, "kinetic_energy": "O 82%"}, {"frequency_cm-1": 312, "symmetry": "Ag", "relative_intensity": null, "raman_active": true, "kinetic_energy": "O 64%, Ru 21%, Ca 15%"}, {"frequency_cm-1": 314, "symmetry": "Bg", "relative_intensity": null, "raman_active": true, "kinetic_energy": "O 77%"}, {"frequency_cm-1": 316, "symmetry": "Au (∥ b)", "relative_intensity": 0, "raman_active": false, "kinetic_energy": "O 80%, Ca 16%"}, {"frequency_cm-1": 316, "symmetry": "Bu (⊥ b)", "relative_intensity": 2, "raman_active": false, "kinetic_energy": "O 67%, Ca 22%"}, {"frequency_cm-1": 317, "symmetry": "Au (∥ b)", "relative_intensity": 22, "raman_active": false, "kinetic_energy": "Ca 55%, O 36%"}, {"frequency_cm-1": 328, "symmetry": "Ag", "relative_intensity": null, "raman_active": true, "kinetic_energy": "O 72%, Ru 19%"}, {"frequency_cm-1": 332, "symmetry": "Bu (⊥ b)", "relative_intensity": 6, "raman_active": false, "kinetic_energy": "O 56%, Ca 36%"}, {"frequency_cm-1": 334, "symmetry": "Bu (⊥ b)", "relative_intensity": 1, "raman_active": false, "kinetic_energy": "O 68%, Ca 22%"}, {"frequency_cm-1": 335, "symmetry": "Bg", "relative_intensity": null, "raman_active": true, "kinetic_energy": "O 83%"}, {"frequency_cm-1": 338, "symmetry": "Au (∥ b)", "relative_intensity": 2, "raman_active": false, "kinetic_energy": "O 46%, Ca 36%, Ru 18%"}, {"frequency_cm-1": 340, "symmetry": "Ag", "relative_intensity": null, "raman_active": true, "kinetic_energy": "O 69%, Ru 23%"}, {"frequency_cm-1": 345, "symmetry": "Au (∥ b)", "relative_intensity": 2, "raman_active": false, "kinetic_energy": "O 55%, Ca 34%"}, {"frequency_cm-1": 345, "symmetry": "Ag", "relative_intensity": null, "raman_active": true, "kinetic_energy": "O 77%, Ru 18%"}, {"frequency_cm-1": 355, "symmetry": "Bg", "relative_intensity": null, "raman_active": true, "kinetic_energy": "O 70%, Ru 28%"}, {"frequency_cm-1": 359, "symmetry": "Au (∥ b)", "relative_intensity": 77, "raman_active": false, "kinetic_energy": "O 58%, Ru 23%, Ca 19%"}, {"frequency_cm-1": 360, "symmetry": "Bu (⊥ b)", "relative_intensity": 9, "raman_active": false, "kinetic_energy": "O 53%, Ca 29%, Ru 18%"}, {"frequency_cm-1": 363, "symmetry": "Au (∥ b)", "relative_intensity": 2, "raman_active": false, "kinetic_energy": "O 76%, Ca 15%"}, {"frequency_cm-1": 363, "symmetry": "Bg", "relative_intensity": null, "raman_active": true, "kinetic_energy": "O 92%"}, {"frequency_cm-1": 367, "symmetry": "Ag", "relative_intensity": null, "raman_active": true, "kinetic_energy": "O 87%"}, {"frequency_cm-1": 369, "symmetry": "Bu (⊥ b)", "relative_intensity": 17, "raman_active": false, "kinetic_energy": "O 48%, Ca 30%, Ru 22%"}, {"frequency_cm-1": 370, "symmetry": "Ag", "relative_intensity": null, "raman_active": true, "kinetic_energy": "O 87%"}, {"frequency_cm-1": 375, "symmetry": "Au (∥ b)", "relative_intensity": 0, "raman_active": false, "kinetic_energy": "O 83%"}, {"frequency_cm-1": 376, "symmetry": "Bu (⊥ b)", "relative_intensity": 17, "raman_active": false, "kinetic_energy": "O 63%, Ca 21%, Ru 16%"}, {"frequency_cm-1": 379, "symmetry": "Bg", "relative_intensity": null, "raman_active": true, "kinetic_energy": "O 85%"}, {"frequency_cm-1": 380, "symmetry": "Bu (⊥ b)", "relative_intensity": 7, "raman_active": false, "kinetic_energy": "O 72%, Ca 17%"}, {"frequency_cm-1": 384, "symmetry": "Bu (⊥ b)", "relative_intensity": 32, "raman_active": false, "kinetic_energy": "O 77%, Ru 16%"}, {"frequency_cm-1": 386, "symmetry": "Ag", "relative_intensity": null, "raman_active": true, "kinetic_energy": "O 92%"}, {"frequency_cm-1": 387, "symmetry": "Au (∥ b)", "relative_intensity": 2, "raman_active": false, "kinetic_energy": "O 83%"}, {"frequency_cm-1": 388, "symmetry": "Bg", "relative_intensity": null, "raman_active": true, "kinetic_energy": "O 89%"}, {"frequency_cm-1": 390, "symmetry": "Ag", "relative_intensity": null, "raman_active": true, "kinetic_energy": "O 90%"}, {"frequency_cm-1": 393, "symmetry": "Bu (⊥ b)", "relative_intensity": 29, "raman_active": false, "kinetic_energy": "O 88%"}, {"frequency_cm-1": 402, "symmetry": "Au (∥ b)", "relative_intensity": 0, "raman_active": false, "kinetic_energy": "O 87%"}, {"frequency_cm-1": 403, "symmetry": "Bg", "relative_intensity": null, "raman_active": true, "kinetic_energy": "O 85%"}, {"frequency_cm-1": 410, "symmetry": "Ag", "relative_intensity": null, "raman_active": true, "kinetic_energy": "O 89%"}, {"frequency_cm-1": 410, "symmetry": "Bu (⊥ b)", "relative_intensity": 18, "raman_active": false, "kinetic_energy": "O 89%"}, {"frequency_cm-1": 418, "symmetry": "Bg", "relative_intensity": null, "raman_active": true, "kinetic_energy": "O 86%"}, {"frequency_cm-1": 418, "symmetry": "Au (∥ b)", "relative_intensity": 4, "raman_active": false, "kinetic_energy": "O 80%"}, {"frequency_cm-1": 427, "symmetry": "Ag", "relative_intensity": null, "raman_active": true, "kinetic_energy": "O 98%"}, {"frequency_cm-1": 429, "symmetry": "Bu (⊥ b)", "relative_intensity": 8, "raman_active": false, "kinetic_energy": "O 91%"}, {"frequency_cm-1": 431, "symmetry": "Au (∥ b)", "relative_intensity": 14, "raman_active": false, "kinetic_energy": "O 86%"}, {"frequency_cm-1": 432, "symmetry": "Bg", "relative_intensity": null, "raman_active": true, "kinetic_energy": "O 95%"}, {"frequency_cm-1": 442, "symmetry": "Ag", "relative_intensity": null, "raman_active": true, "kinetic_energy": "O 96%"}, {"frequency_cm-1": 443, "symmetry": "Bu (⊥ b)", "relative_intensity": 2, "raman_active": false, "kinetic_energy": "O 88%"}, {"frequency_cm-1": 451, "symmetry": "Bg", "relative_intensity": null, "raman_active": true, "kinetic_energy": "O 97%"}, {"frequency_cm-1": 451, "symmetry": "Ag", "relative_intensity": null, "raman_active": true, "kinetic_energy": "O 89%"}, {"frequency_cm-1": 454, "symmetry": "Au (∥ b)", "relative_intensity": 2, "raman_active": false, "kinetic_energy": "O 85%"}, {"frequency_cm-1": 457, "symmetry": "Bu (⊥ b)", "relative_intensity": 3, "raman_active": false, "kinetic_energy": "O 93%"}, {"frequency_cm-1": 461, "symmetry": "Ag", "relative_intensity": null, "raman_active": true, "kinetic_energy": "O 90%"}, {"frequency_cm-1": 462, "symmetry": "Bg", "relative_intensity": null, "raman_active": true, "kinetic_energy": "O 88%"}, {"frequency_cm-1": 467, "symmetry": "Bu (⊥ b)", "relative_intensity": 1, "raman_active": false, "kinetic_energy": "O 83%"}, {"frequency_cm-1": 470, "symmetry": "Bg", "relative_intensity": null, "raman_active": true, "kinetic_energy": "O 91%"}, {"frequency_cm-1": 473, "symmetry": "Au (∥ b)", "relative_intensity": 0, "raman_active": false, "kinetic_energy": "O 87%"}, {"frequency_cm-1": 475, "symmetry": "Au (∥ b)", "relative_intensity": 0, "raman_active": false, "kinetic_energy": "O 90%"}, {"frequency_cm-1": 489, "symmetry": "Ag", "relative_intensity": null, "raman_active": true, "kinetic_energy": "O 98%", "motion": "stretches Ru–O"}, {"frequency_cm-1": 489, "symmetry": "Bu (⊥ b)", "relative_intensity": 0, "raman_active": false, "kinetic_energy": "O 98%", "motion": "stretches Ru–O"}, {"frequency_cm-1": 490, "symmetry": "Au (∥ b)", "relative_intensity": 48, "raman_active": false, "kinetic_energy": "O 99%", "motion": "stretches Ru–O"}, {"frequency_cm-1": 493, "symmetry": "Bg", "relative_intensity": null, "raman_active": true, "kinetic_energy": "O 99%", "motion": "stretches Ru–O"}, {"frequency_cm-1": 504, "symmetry": "Bu (⊥ b)", "relative_intensity": 37, "raman_active": false, "kinetic_energy": "O 99%", "motion": "stretches Ru–O"}, {"frequency_cm-1": 504, "symmetry": "Ag", "relative_intensity": null, "raman_active": true, "kinetic_energy": "O 99%", "motion": "stretches Ru–O"}, {"frequency_cm-1": 520, "symmetry": "Bg", "relative_intensity": null, "raman_active": true, "kinetic_energy": "O 93%", "motion": "stretches Ru–O"}, {"frequency_cm-1": 532, "symmetry": "Au (∥ b)", "relative_intensity": 0, "raman_active": false, "kinetic_energy": "O 87%", "motion": "stretches Ru–O"}, {"frequency_cm-1": 540, "symmetry": "Bg", "relative_intensity": null, "raman_active": true, "kinetic_energy": "O 91%", "motion": "stretches Ru–O"}, {"frequency_cm-1": 553, "symmetry": "Au (∥ b)", "relative_intensity": 0, "raman_active": false, "kinetic_energy": "O 86%", "motion": "stretches Ru–O"}, {"frequency_cm-1": 555, "symmetry": "Bu (⊥ b)", "relative_intensity": 100, "raman_active": false, "kinetic_energy": "O 89%", "motion": "stretches Ru–O"}, {"frequency_cm-1": 598, "symmetry": "Ag", "relative_intensity": null, "raman_active": true, "kinetic_energy": "O 93%", "motion": "stretches Ru–O"}, {"frequency_cm-1": 600, "symmetry": "Au (∥ b)", "relative_intensity": 40, "raman_active": false, "kinetic_energy": "O 93%", "motion": "stretches Ru–O"}, {"frequency_cm-1": 603, "symmetry": "Ag", "relative_intensity": null, "raman_active": true, "kinetic_energy": "O 92%", "motion": "stretches Ru–O"}, {"frequency_cm-1": 603, "symmetry": "Bu (⊥ b)", "relative_intensity": 11, "raman_active": false, "kinetic_energy": "O 92%", "motion": "stretches Ru–O"}, {"frequency_cm-1": 608, "symmetry": "Bu (⊥ b)", "relative_intensity": 12, "raman_active": false, "kinetic_energy": "O 91%", "motion": "stretches Ru–O"}, {"frequency_cm-1": 611, "symmetry": "Bg", "relative_intensity": null, "raman_active": true, "kinetic_energy": "O 92%", "motion": "stretches Ru–O"}, {"frequency_cm-1": 615, "symmetry": "Au (∥ b)", "relative_intensity": 34, "raman_active": false, "kinetic_energy": "O 92%", "motion": "stretches Ru–O"}, {"frequency_cm-1": 618, "symmetry": "Bg", "relative_intensity": null, "raman_active": true, "kinetic_energy": "O 92%", "motion": "stretches Ru–O"}, {"frequency_cm-1": 620, "symmetry": "Ag", "relative_intensity": null, "raman_active": true, "kinetic_energy": "O 93%", "motion": "stretches Ru–O"}, {"frequency_cm-1": 621, "symmetry": "Bu (⊥ b)", "relative_intensity": 34, "raman_active": false, "kinetic_energy": "O 92%", "motion": "stretches Ru–O"}, {"frequency_cm-1": 629, "symmetry": "Au (∥ b)", "relative_intensity": 3, "raman_active": false, "kinetic_energy": "O 91%", "motion": "stretches Ru–O"}, {"frequency_cm-1": 630, "symmetry": "Ag", "relative_intensity": null, "raman_active": true, "kinetic_energy": "O 92%", "motion": "stretches Ru–O"}, {"frequency_cm-1": 631, "symmetry": "Bu (⊥ b)", "relative_intensity": 19, "raman_active": false, "kinetic_energy": "O 91%", "motion": "stretches Ru–O"}, {"frequency_cm-1": 642, "symmetry": "Au (∥ b)", "relative_intensity": 0, "raman_active": false, "kinetic_energy": "O 90%", "motion": "stretches Ru–O"}, {"frequency_cm-1": 664, "symmetry": "Ag", "relative_intensity": null, "raman_active": true, "kinetic_energy": "O 89%", "motion": "stretches Ru–O"}, {"frequency_cm-1": 684, "symmetry": "Bg", "relative_intensity": null, "raman_active": true, "kinetic_energy": "O 95%", "motion": "stretches Ru–O"}, {"frequency_cm-1": 716, "symmetry": "Bu (⊥ b)", "relative_intensity": 15, "raman_active": false, "kinetic_energy": "O 98%", "motion": "stretches Ru–O"}, {"frequency_cm-1": 719, "symmetry": "Bg", "relative_intensity": null, "raman_active": true, "kinetic_energy": "O 98%", "motion": "stretches Ru–O"}, {"frequency_cm-1": 722, "symmetry": "Au (∥ b)", "relative_intensity": 0, "raman_active": false, "kinetic_energy": "O 96%", "motion": "stretches Ru–O"}, {"frequency_cm-1": 731, "symmetry": "Bg", "relative_intensity": null, "raman_active": true, "kinetic_energy": "O 89%", "motion": "stretches Ru–O"}, {"frequency_cm-1": 738, "symmetry": "Au (∥ b)", "relative_intensity": 0, "raman_active": false, "kinetic_energy": "O 93%", "motion": "stretches Ru–O"}, {"frequency_cm-1": 749, "symmetry": "Bu (⊥ b)", "relative_intensity": 2, "raman_active": false, "kinetic_energy": "O 90%", "motion": "stretches Ru–O"}, {"frequency_cm-1": 751, "symmetry": "Bg", "relative_intensity": null, "raman_active": true, "kinetic_energy": "O 92%", "motion": "stretches Ru–O"}, {"frequency_cm-1": 758, "symmetry": "Ag", "relative_intensity": null, "raman_active": true, "kinetic_energy": "O 94%", "motion": "stretches Ru–O"}, {"frequency_cm-1": 762, "symmetry": "Ag", "relative_intensity": null, "raman_active": true, "kinetic_energy": "O 93%", "motion": "stretches Ru–O"}]}, "ground_state": {"method": "r²SCAN", "program": "dft", "energy_above_hull_meV_per_atom": 0, "magnetic_order": "antiferromagnetic"}, "notes_on_the_results": {"notes": ["The Born charges, as means over directions and each element's atoms, are 2.68 for Ca, 6.18 for Ru and −2.56 for O. A line's dipole needn't follow from the mean Born charges, since their principal values run from 1.35 to 3.85 for Ca and from −5.11 to −1.25 for O.", "The remaining notes are on the crystal's structure and ground state.", "Without a U, the gap in r²SCAN of a compound with moments on an open d shell can be several times too narrow.", "The ground state leaves out spin–orbit coupling, which is strong on Ru, and can change or remove the moments, and with them the order and any gap."]}, "run_times": {"this_property": ["r²SCAN finite-difference Γ-point phonons with their ground state (60 atoms, 36 k-points, spin-polarised): 4.1 h on 16 vCPUs (Intel Xeon).", "r²SCAN single point with Berry-phase polarisation, 91 runs (60 atoms, 84 k-points, spin-polarised): 2.0 to 10 min each on 16 vCPUs, summing to 7.2 h.", "HSE06 single point (60 atoms, 12 k-points, spin-polarised): 6.3 min on 16 vCPUs (Intel Xeon).", "HSE06 DFPT permittivity and Born charges with their ground state (60 atoms, 12 k-points, spin-polarised): 4.0 h on 32 vCPUs (Intel Xeon).", "Together these used 310 vCPU-hours."]}}